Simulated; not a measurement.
{"formula": "ScTiP", "space_group": "P4/nmm", "property": "optical response and colour of a metal", "method": {"name": "r²SCAN", "program": "dft", "known_error": "In our tests on 21 metals, its reflectance near 633 nm missed the measured one by 4 percentage points in the median, but by 19 to 28 in copper, TiN and AuAl₂, and in an earlier test by 38 in VN."}, "notes": ["The spectrum is that of independent particles, without local fields or spin–orbit coupling. The free electrons' damping isn't calculated, but taken as 0.1 eV. The transitions between bands are smeared by 0.1 eV, and their lifetimes, which would smooth peaks and dips, are left out.", "A reflectance is a flat surface's at normal incidence, and the colour is that of its mirror reflection in daylight. They and ε are means over polarisations. The film is free-standing and has that mean ε, and the sunlight is AM1.5G. The sphere is far smaller than the wavelength, and a value for a range is a mean over photon energy. The dip is the lowest clear local minimum from 390 to 750 nm, and its place is only rough.", "These are the figures of the magnetic order that is given, and can change much with that order. The plasma energy and colour can be far off if the moments are false.", "The lowest plasmon is taken as the first energy at which ε₁ rises through zero with an ε₂ under 2, or under 5 if that zero is sharp. The strongest peak of energy loss can lie far higher. Over 8 eV ε₁ often grazes zero, so the plasmon can be many eV wide, and another zero could have counted. Its energy hasn't been tested against measurement."], "caution": "The crystal's structure or ground state is in some doubt; see the notes after the results.", "structure": {"origin_choice": 2, "cell": {"a": 3.748, "c": 7.101}, "sites": [["Sc", "2c", 0.25, 0.25, 0.3568], ["Ti", "2a", 0.75, 0.25, 0], ["P", "2c", 0.25, 0.25, 0.7441]], "relaxed_in": "r²SCAN", "starting_structure": "a calculated one from the Alexandria database"}, "values": {"unscreened_plasma_energy_of_free_electrons_eV": 3.44, "least_unscreened_plasma_energy_over_polarisations_eV": 2.32, "polarisation_of_plasmon_and_onset": "across c", "lowest_plasmon_eV": 18.06, "interband_onset_eV": null, "reflectance_percent": {"450 nm": 40, "550 nm": 45, "633 nm": 42, "650 nm": 41}, "permittivity_at_633_nm": {"ε1": 4.5, "ε2": 12}, "dip_in_reflectance": {"wavelength_nm": 440, "reflectance_percent": 40}, "interband_ε2": {"0.5 eV": 36, "0.75 eV": 24, "1 eV": 26, "1.25 eV": 24, "1.5 eV": 20, "2 eV": 13, "3 eV": 13, "5 eV": 6.6}, "colour_CIELAB": {"L*": 72, "a*": -1, "b*": 4, "C*": 4}, "sunlight_absorbed_by_an_opaque_piece_percent": 50, "daylight_through_a_10_nm_film_percent": 33, "width_of_hyperbolic_range_eV": 0.0, "absorption_of_a_small_sphere_in_water_um2_per_um3": {"400 to 700 nm": 15, "700 to 1350 nm": 7.0}, "mean_interband_ε2_from_800_to_2500_nm": 26}, "ground_state": {"method": "r²SCAN", "program": "dft", "energy_above_hull_meV_per_atom": 0, "magnetic_order": "ferromagnetic", "kind_of_order_is_decided_in_this_method": false}, "notes_on_the_results": {"notes": ["The free electrons' plasma energy is 3.44 eV (3.9 across c and 2.3 along c). The plasmon is given for light polarised across c, where the crystal conducts best. That polarisation's ε₁ first rises through zero at 0.92 eV, but with an ε₂ of 25 that is too damped to count as a plasmon. The lowest zero that is sharp, or has little loss, is the plasmon at 18.06 eV.", "Up to 8 eV, the mean ε₂ of the transitions between bands has a local peak of 11 at 5.9 eV. For light polarised across c, the ε₂ of the transitions between bands is already over 1 at 0.3 eV, the lowest energy that is looked at, so no onset is given. A clear window, in which it stays under 1 just above the plasmon, is looked for only where the plasmon lies under 5 eV.", "At 633 nm, by axis, ε is 7.0 + 11i across c and −0.65 + 16i along c. Depending on the polarisation, it reflects 37% across c and 51% along c, a contrast of 14 points.", "Between 0.5 and 5 eV, a small sphere of it in water absorbs with its most prominent peak at 4.84 eV, where its cross-section for each volume is 51 μm² per μm³ and ε is 0.74 + 6.9i for the polarisation that absorbs most. The sphere's plasmon needs ε₁ near −3.5 and a small ε₂.", "From 6.24 eV to 6.93 eV, ε₁ is negative for one polarisation and positive for another, and that is the widest of several such stretches. But to count as hyperbolic it has to be larger in size than ε₂ in both, and no such range is 0.05 eV wide. Within that stretch it comes nearest at 6.42 eV, where ε is −1.2 + 7.3i across c and 1.1 + 6.7i along c.", "The remaining notes are on the crystal's structure and ground state.", "The magnetic order is undecided, since the lowest states are too close to rank with confidence. DFT often gives a metal weak moments that the real one lacks, so this one's may not be real."]}, "run_times": {"this_property": ["r²SCAN single point with independent-particle optics (6 atoms, 1,024 k-points, 81 bands, k·p interpolation between the k-points, spin-polarised): 1.9 min on 4 vCPUs (AMD EPYC)."]}}